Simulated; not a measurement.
{"formula": "CuZnPtO4", "space_group": "Imma", "property": "magnetic ground state among collinear orders", "method": {"name": "r²SCAN", "program": "dft", "known_error": "On insulators without a U in our tests, it told rightly whether a magnet has a net moment or is an antiferromagnet in 124 of 135, missed measured ordered moments by 0.4 μB on average, and gave an order to 9 of 22 that really have none. Its competing phases and elements may have used one too. Put on one zero, their energies agreed within 0.13 meV per atom in nine of ten, but about one magnetic run in fifty ended in another state."}, "notes": ["The moments are spins alone, and a site's is that within a sphere whose radius is about 0.4 of its atom's shortest bond.", "A label such as O1 counts that element's sites, in the structure's order.", "The values with spin–orbit coupling rest on a further run, with no atom moved and the spins started along c. All the others leave it out.", "r²SCAN binds monovalent Cu in oxides too weakly against divalent Cu and the metal, by about 0.1 eV for each Cu atom in our test against measurement. So it makes Cu₂O unstable against CuO and Cu, though the real one is stable."], "caution": "Some of these results are doubtful; see the notes after them.", "structure": {"cell": {"a": 5.692, "b": 6.057, "c": 9.016}, "sites": [["Cu", "4c", 0.25, 0.25, 0.25], ["Zn", "4e", 0, 0.25, 0.6607], ["Pt", "4a", 0, 0, 0], ["O", "8h", 0, 0.0294, 0.2235], ["O", "8i", 0.2333, 0.25, 0.9818]], "relaxed_in": "r²SCAN", "starting_structure": "a calculated one from the Alexandria database"}, "values": {"magnetic_order": "antiferromagnetic", "kind_of_order_is_decided_in_this_method": true, "net_moment_μB_per_formula_unit": 0.0, "site_moments_μB": {"Cu": [0.65, -0.65], "O1": [0.15, -0.15, 0.0]}, "with_spin_orbit": {"sizes_of_spin_moments_μB": {"Cu": 0.65}}, "without_it_on_the_same_k_points": {"sizes_of_spin_moments_μB": {"Cu": 0.65}}, "list_of_orders": [{"order": "the ground state's order (spins opposed in half of the Cu–Cu pairs at 2.84 Å, half at 5.43 Å and all at 6.06 Å)", "energy_meV_per_magnetic_atom": -6.6}, {"order": "spins opposed in none of the Cu–Cu pairs at 2.84 Å, half at 5.43 Å and all at 6.06 Å", "energy_meV_per_magnetic_atom": -3.5}, {"order": "spins opposed in half of the Cu–Cu pairs at 2.84 Å, half at 5.43 Å and none at 6.06 Å", "energy_meV_per_magnetic_atom": -3.2}, {"order": "spins opposed in half of the Cu–Cu pairs at 2.84 Å, none at 5.43 Å and none at 6.06 Å", "energy_meV_per_magnetic_atom": -3.2}, {"order": "parallel spins", "energy_meV_per_magnetic_atom": 0}, {"order": "spins opposed in all of the Cu–Cu pairs at 2.84 Å, half at 5.43 Å and all at 6.06 Å", "energy_meV_per_magnetic_atom": 6.2}]}, "ground_state": {"method": "r²SCAN", "program": "dft", "energy_above_hull_meV_per_atom": 2}, "notes_on_the_results": {"notes": ["By their coarse meshes of k-points, the list's energies can be several meV off.", "Spins are opposed in half of the Cu–Cu pairs at 2.85 Å. The spins form (110) layers 2.1 Å apart, two up and two down.", "This is the lowest state found from ten collinear starts. The list's distances and energies, per Cu, are from rougher runs with fewer k-points, on the structure relaxed from parallel spins. With the two compared states relaxed and with the full k-points, this state lies 7.1 meV per Cu below parallel spins. The list leaves out further states, from +0.8 up.", "Without a U, the gap in r²SCAN of a compound with moments on an open d shell can be several times too narrow."]}}